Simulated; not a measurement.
{"formula": "Mn2AgAu8", "space_group": "C2/m", "property": "Bader charges", "method": {"name": "r²SCAN, with Bader's analysis of the density", "program": "our DFT code", "known_error": "In our tests on over 100 crystals, our DFT code's and VASP's mean charges of an element differed by 0.01 e in the median, and by about 0.3 e at most, in perchlorates, where our DFT code's match a calculation with all the electrons."}, "notes": ["Sites are numbered by element in the order of the structure's list, and are given only where an element's atoms differ by 0.05 e or more.", "A Bader charge is not an oxidation state: in a salt it's usually smaller, and in an alloy it also counts how the atoms share the space.", "Our own script averages the atoms' charges, and gives any maximum of the density on a bond between two like atoms of a non-metal or metalloid to those atoms.", "Electrons between the atoms, as in an electride, count as an atom's unless the density has a maximum there.", "The values leave out spin–orbit coupling.", "The remaining notes are on the crystal's structure and ground state.", "r²SCAN can give a metal moments that are too large, or that the real one lacks, and can choose the wrong order."], "structure": {"cell": {"a": 14.701, "b": 4.071, "c": 6.562, "beta": 106.36}, "sites": [["Mn", "4i", 0.2753, 0, 0.3541], ["Ag", "2a", 0, 0, 0], ["Au", "4i", 0.099, 0, 0.4603], ["Au", "4i", 0.1818, 0, 0.9133], ["Au", "4i", 0.3573, 0, 0.8], ["Au", "4i", 0.4544, 0, 0.2718]], "relaxed_in": "r²SCAN", "starting_structure": "a calculated one from the Alexandria database"}, "values": {"mean_charges_e": {"Mn": 1.04, "Ag": 0.28, "Au": -0.29}, "charges_of_unlike_sites_e": {"Au1": -0.35, "Au2": -0.28, "Au3": -0.36, "Au4": -0.18}, "mean_basin_volumes_Å3": {"Mn": 11.1, "Ag": 15.4, "Au": 18.8}}, "ground_state": {"method": "r²SCAN", "program": "our DFT code", "energy_above_hull_meV_per_atom": 20, "magnetic_order": "antiferromagnetic"}, "run_times": {"this_property": ["Our DFT code, r²SCAN single point with Bader charges (22 atoms, 288 k-points, spin-polarised): 2.0 min on 16 vCPUs (AMD EPYC)."]}}